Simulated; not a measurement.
{"property": "how strain changes a hop's barrier", "host": "monoclinic HfO2", "formula": "HfO2", "defect": "an interstitial S", "symbol": "S_i", "method": "Plane-wave PAW DFT, in a supercell of 144 sites with one k-point away from Γ, Gaussian smearing of 0.01 eV and no symmetry, at 0 K and without vibrations, dispersion or spin–orbit coupling. The starts are the lowest form and the highest saddle of the lowest path for long-range travel that a search with elastic bands had found in r²SCAN, without strain and with an older build. r²SCAN relaxed the atoms to 0.005 eV/Å without strain, and to 0.01 at each strain of the series. The saddle, to twice those forces, came from a minimum-mode search that tested its curvature and order once but not its ends, and was mostly followed by relaxations across that mode and our own Newton steps along it. HSE06 and PBEsol each moved the atoms again, without strain. Each method has its own lattice and elastic constants, and its cutoff's middle is 570 eV in r²SCAN, 510 eV in HSE06 and 510 eV in PBEsol. Each relaxed cell was searched for lower electronic states. A strained one starts from the unstrained structure and magnetic order, so another form may come lower under strain. Dipoles come from the stress less the perfect supercell's, averaged over the defect's own symmetry. Charged formation energies have Kumagai and Oba's correction, with r²SCAN's static permittivity and its slope in the strain. Their dipoles take the band edge's own slope, in place of the program's estimated offset. A barrier is a plain difference of energies.", "known_error": "This kind missed its check against measurements. The main methods missed five measured migration volumes, all small, by 93% of their mean size on average. Only one was in a host with a gap, germanium, where r²SCAN has the right sign but over twice the size. No saddle's anisotropy was checked. A migration volume can depend on the supercell's size, mostly in oxides and Ge. In r²SCAN a larger supercell changed 13 of 77 migration volumes by over 10% and 0.5 Å³, with a median of 19% among those. Ten of them were among the 32 in oxides, and two among the five in Ge.", "definitions": "Strain and stress are positive in tension. The conventional cell's a lies along x and its b in the plane of x and y, and tensors are listed as xx, yy, zz, yz, xz and xy. The elastic dipole is minus the formation energy's slope in the strain, with the atoms' chemical potentials fixed. The relaxation volume is that energy's slope in the pressure, where 1 Å³ is 6.24 meV/GPa. It's the crystal's change of volume at a fixed number of sites. An atom's listed neighbours are only its nearest, and may leave out bonds that are over about a tenth longer. A charged defect's values depend on where its electrons go, and have the Fermi level tied to the valence band's top unless they name the conduction band. Where a strain splits either edge, dipoles and slopes take its mean. The barrier is the saddle's energy over the lowest form's, which needn't lie beside it, and leaves out the defect's formation. The migration dipole is the saddle's less the mean over the lowest form's orientations, and a positive migration volume means that pressure raises the barrier. Under biaxial strain the crystal is a film on the named plane with a free face, and under uniaxial stress a bar along the named direction with free sides, both by linear elasticity.", "notes": ["Another saddle on the path lay within 0.15 eV of this one, and could become the highest under strain.", "This charge needn't be the stable one at a given Fermi level.", "Without strain, one such path runs only within one plane, or any equivalent one, and the search found none as low that spreads further."], "host_crystal": {"space_group": "P2_1/c", "a_b_c_Å": {"r²SCAN": [5.113, 5.182, 5.295], "HSE06": [5.127, 5.174, 5.302], "PBEsol": [5.096, 5.177, 5.271]}, "β_in_r²SCAN_degrees": 99.5, "volume_per_atom_Å3": {"r²SCAN": 11.53, "HSE06": 11.56, "PBEsol": 11.43}, "bulk_modulus_GPa": {"r²SCAN": 195, "HSE06": 209, "PBEsol": 185}, "elastic_constants_in_r²SCAN_GPa": {"C11": 346, "C12": 180, "C13": 97, "C15": 48, "C22": 431, "C23": 173, "C25": -9, "C33": 280, "C35": 8, "C44": 96, "C46": -11, "C55": 100, "C66": 142}, "band_gap_eV": {"r²SCAN": 4.59, "HSE06": 5.72, "PBEsol": 3.97}, "gap_under_pressure_meV_per_GPa": {"r²SCAN": 5.4, "HSE06": 0.4, "PBEsol": 9.3}}, "lowest_form": {"charge": 2, "net_spin_μB": 0, "structure_in_r²SCAN": {"point_group_within_0.1_Å": "1", "in_words": "One S lies between the sites, with 2 O at 1.66 to 1.70 Å. The host's other largest moves are Hf by 0.34 Å.", "nearest_atoms_Å": ["S 0.00 0.00 0.00", "O 0.32 1.51 -0.63", "O -0.06 -0.86 -1.46", "Hf 1.98 0.05 -1.42"]}, "Bader_charges_and_volumes_in_r²SCAN": "S +0.98 e and 11.2 Å³; the perfect host's Hf +2.73 e and 9.8 Å³; the perfect host's O -1.36 e and 12.4 Å³", "elastic_dipole_eV": {"r²SCAN": [14.2, 18.9, 9.3, 1.5, 0.1, -3.4], "HSE06": [14.2, 18.8, 10.4, 1.3, 0.0, -3.3], "PBEsol": [12.6, 17.7, 7.4, 1.4, 0.4, -3.3]}, "relaxation_volume_Å3": {"r²SCAN": 9.8, "HSE06": 10.0, "PBEsol": 8.8}, "relaxation_volume_with_the_Fermi_level_at_the_conduction_band_Å3": {"r²SCAN": 11.6, "HSE06": 10.1, "PBEsol": 11.8}}, "saddle": {"charge": 2, "net_spin_μB": 0, "structure_in_r²SCAN": {"point_group_within_0.1_Å": "1", "in_words": "One S lies between the sites, with 2 O at 1.61 to 1.62 Å. The host's other largest moves are Hf by 0.72 Å, O by 0.43 Å, O by 0.43 Å and O by 0.41 Å.", "nearest_atoms_Å": ["S 0.00 0.00 0.00", "O -0.40 -0.78 -1.35", "O -1.04 -0.33 1.20", "Hf 0.30 -2.18 0.88", "O 2.29 -0.28 -0.74", "O -1.42 -3.29 2.62"]}, "Bader_charges_and_volumes_in_r²SCAN": "S +1.12 e and 11.4 Å³", "elastic_dipole_eV": {"r²SCAN": [23.7, 19.9, 28.7, -6.8, 2.5, 0.3], "HSE06": [23.4, 19.4, 29.2, -6.9, 1.9, 0.4], "PBEsol": [22.0, 19.8, 26.5, -6.8, 2.9, 0.6]}, "relaxation_volume_Å3": {"r²SCAN": 21.0, "HSE06": 19.4, "PBEsol": 20.3}, "relaxation_volume_with_the_Fermi_level_at_the_conduction_band_Å3": {"r²SCAN": 22.7, "HSE06": 19.6, "PBEsol": 23.2}}, "hop": {"largest_moves_between_its_ends": "S by (1.4, -1.3, 0.5) Å and Hf by (-0.9, -0.2, 1.2) Å", "barrier_eV": {"r²SCAN": 2.5, "HSE06": 2.46, "PBEsol": 2.62}, "migration_dipole_eV": {"r²SCAN": [9.5, 1.0, 19.4, -6.8, 2.4, 0.3], "HSE06": [9.2, 0.6, 18.8, -6.9, 1.9, 0.4], "PBEsol": [9.4, 2.1, 19.1, -6.8, 2.5, 0.6]}, "migration_volume_Å3": {"r²SCAN": 11.1, "HSE06": 9.5, "PBEsol": 11.5}, "slopes_of_the_barrier": {"meV_per_%_of_biaxial_strain": {"(0 0 1)": {"r²SCAN": 88, "HSE06": 81, "PBEsol": 69}}, "meV_per_%_of_strain_under_uniaxial_stress": {"[1 0 0]": {"r²SCAN": -62, "HSE06": -57, "PBEsol": -55}}}, "classical_rates_with_an_assumed_prefactor_of_1e13_per_s": {"at_400_°C": {"log10_of_hops_per_s": {"r²SCAN": -5.7, "HSE06": -5.4, "PBEsol": -6.6}, "factor_at_1_GPa_of_pressure": {"r²SCAN": 0.3, "HSE06": 0.36, "PBEsol": 0.29}, "range_of_the_methods_in_decades": 1.2}, "at_1000_°C": {"log10_of_hops_per_s": {"r²SCAN": 3.1, "HSE06": 3.3, "PBEsol": 2.6}, "factor_at_1_GPa_of_pressure": {"r²SCAN": 0.53, "HSE06": 0.58, "PBEsol": 0.52}, "range_of_the_methods_in_decades": 0.6}}}, "agreement_of_the_methods": "Each of the defect's volumes and slopes has 3 methods. Of the 7 that aren't close to zero, they agree on every sign, and their range is a median 15% of the largest size.", "series_in_r²SCAN": {"hydrostatic_pressure": {"volume_change_%": [-1.5, 0.0, 1.5], "pressure_GPa": [2.81, 0.0, -3.03], "lowest_form": {"mean_distance_from_S_to_its_2_nearest_O_Å": [1.68, 1.68, 1.68]}, "saddle": {"mean_distance_from_S_to_its_2_nearest_O_Å": [1.613, 1.616, 1.618]}, "barrier_eV": [2.709, 2.498, 2.305]}, "biaxial_strain_on_(0 0 1)": {"strain_%": [-2.0, -1.0, 0.0, 1.0, 2.0], "stress_GPa": [-8.93, -4.41, 0.0, 4.25, 8.31], "volume_change_per_unit_strain": 1.05, "lowest_form": {"mean_distance_from_S_to_its_2_nearest_O_Å": [1.675, 1.677, 1.68, 1.682, 1.685]}, "saddle": {"mean_distance_from_S_to_its_2_nearest_O_Å": [1.623, 1.622, 1.616, 1.608, 1.601]}, "barrier_eV": [2.165, 2.359, 2.498, 2.546, 2.533]}, "uniaxial_stress_along_[1 0 0]": {"strain_%": [-1.0, 0.0, 1.0], "stress_GPa": [-2.36, 0.0, 2.48], "volume_change_per_unit_strain": 0.52, "lowest_form": {"mean_distance_from_S_to_its_2_nearest_O_Å": [1.676, 1.68, 1.683]}, "saddle": {"mean_distance_from_S_to_its_2_nearest_O_Å": [1.618, 1.616, 1.614]}, "barrier_eV": [2.561, 2.498, 2.437]}}, "run_times": ["r²SCAN relaxation and search for lower states of the perfect supercell, in the DFT code (144 atoms): 178 s on 16 vCPUs (AMD EPYC).", "r²SCAN relaxation and search for lower states, in the DFT code (145 atoms): 172 s on 16 vCPUs (AMD EPYC).", "r²SCAN relaxations and searches for lower states under strain of the perfect supercell, in the DFT code, 3 runs (144 atoms): 237 to 475 s each on 16 vCPUs (AMD EPYC).", "r²SCAN relaxations and searches for lower states under strain, in the DFT code (145 atoms): 1,837 s on 16 vCPUs (Intel Xeon).", "r²SCAN saddle search and search for lower states, in the DFT code (145 atoms): 622 s on 16 vCPUs (AMD EPYC).", "r²SCAN saddle searches and searches for lower states under strain, in the DFT code (145 atoms): 2,497 s on 16 vCPUs (AMD EPYC).", "HSE06 relaxation and search for lower states of the perfect supercell, in the DFT code (144 atoms): 42 s on one H200.", "HSE06 relaxation and search for lower states, in the DFT code (145 atoms): 40 s on one H200.", "HSE06 saddle search and search for lower states, in the DFT code (145 atoms): 53 s on one H200.", "PBEsol relaxation and search for lower states of the perfect supercell, in the DFT code (144 atoms): 105 s on 8 vCPUs (AMD EPYC).", "PBEsol relaxation and search for lower states, in the DFT code (145 atoms): 196 s on 8 vCPUs (Intel Xeon).", "PBEsol saddle search and search for lower states, in the DFT code (145 atoms): 249 s on 8 vCPUs (AMD EPYC)."]}